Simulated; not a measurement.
{"formula": "Bi3OsO7", "space_group": "P2_1", "property": "electric field gradients and quadrupole couplings", "method": {"name": "r²SCAN", "program": "dft", "known_error": "These runs use the DFT code's usual PAW data, as the ground state did."}, "notes": ["Spin–orbit coupling is left out, which can move the gradients at and beside Bi and Os. In our tests it moved some heavy elements' by next to nothing, and Bi's in Bi₂Se₃ by over half.", "We haven't compared a gradient at Os with measurement, so the known error doesn't cover it.", "The gradients are those of the magnetic state, whose order, uneven filling of the orbitals or slight distortion can give a site a gradient or an asymmetry that the structure's symmetry forbids. Where it makes a site's atoms differ, the largest is given. An NQR line leaves out the hyperfine field of that order, which would split it.", "The gradient at Os depends on how its open d shell is filled, which spin–orbit coupling, left out here, can change. In our tests on four salts of Fe with nearly degenerate d orbitals, the splittings were mostly 1.6 to 3 times too large.", "The remaining notes are on the crystal's structure and ground state.", "With spin–orbit coupling a gap in r²SCAN is usually too narrow, so it needn't be nearer the real one than the gap without.", "The magnetic orders were compared without spin–orbit coupling, which is strong on Os, and can change which is lowest.", "r²SCAN can choose the wrong magnetic order, or give one to a crystal that really has none."], "caution": "Some of these results are doubtful; see the notes after them.", "structure": {"cell": {"a": 6.648, "b": 7.535, "c": 6.67, "beta": 107.87}, "sites": [["Bi", "2a", 0.0006, 0, 0.0201], ["Bi", "2a", 0.4644, 0.2436, 0.9533], ["Bi", "2a", 0.4797, 0.9945, 0.4927], ["Os", "2a", 0.0014, 0.7418, 0.5011], ["O", "2a", 0.0208, 0.7795, 0.7937], ["O", "2a", 0.0469, 0.9918, 0.4538], ["O", "2a", 0.0673, 0.2064, 0.8087], ["O", "2a", 0.3049, 0.7077, 0.5677], ["O", "2a", 0.315, 0.2759, 0.5841], ["O", "2a", 0.3599, 0.9789, 0.1298], ["O", "2a", 0.3628, 0.5359, 0.1473]], "relaxed_in": "r²SCAN", "starting_structure": "a calculated one from the Alexandria database"}, "values": {"sites": {"Bi1": {"Vzz_1e21_V_per_m2": -11.4, "asymmetry": 0.65, "Vzz_axis": "at 53° to its shortest bond (to O)", "isotope": "209Bi", "quadrupole_coupling_size_MHz": 116, "highest_NQR_line_MHz": 18.7}, "Bi2": {"Vzz_1e21_V_per_m2": 30.3, "asymmetry": 0.99, "isotope": "209Bi", "quadrupole_coupling_size_MHz": 309, "highest_NQR_line_MHz": 47.3}, "Bi3": {"Vzz_1e21_V_per_m2": 16.7, "asymmetry": 0.82, "Vzz_axis": "at 76° to its shortest bond (to O)", "isotope": "209Bi", "quadrupole_coupling_size_MHz": 171, "highest_NQR_line_MHz": 26.8}, "Os": {"Vzz_1e21_V_per_m2": -6.44, "asymmetry": 0.25, "isotope": "189Os", "quadrupole_coupling_size_MHz": 134, "highest_NQR_line_MHz": 67.6}, "O1": {"Vzz_1e21_V_per_m2": 6.29, "asymmetry": 0.77, "isotope": "17O", "quadrupole_coupling_size_MHz": 3.89, "highest_NQR_line_MHz": 1.07}, "O2": {"Vzz_1e21_V_per_m2": 7.47, "asymmetry": 0.24, "isotope": "17O", "quadrupole_coupling_size_MHz": 4.62, "highest_NQR_line_MHz": 1.37}, "O3": {"Vzz_1e21_V_per_m2": 5.2, "asymmetry": 0.79, "isotope": "17O", "quadrupole_coupling_size_MHz": 3.22, "highest_NQR_line_MHz": 0.881}, "O4": {"Vzz_1e21_V_per_m2": 6.49, "asymmetry": 0.68, "isotope": "17O", "quadrupole_coupling_size_MHz": 4.02, "highest_NQR_line_MHz": 1.12}, "O5": {"Vzz_1e21_V_per_m2": -4.37, "asymmetry": 0.85, "isotope": "17O", "quadrupole_coupling_size_MHz": 2.71, "highest_NQR_line_MHz": 0.733}, "O6": {"Vzz_1e21_V_per_m2": 2.38, "asymmetry": 0.73, "isotope": "17O", "quadrupole_coupling_size_MHz": 1.47, "highest_NQR_line_MHz": 0.408}, "O7": {"Vzz_1e21_V_per_m2": -4.71, "asymmetry": 0.86, "isotope": "17O", "quadrupole_coupling_size_MHz": 2.92, "highest_NQR_line_MHz": 0.789}}}, "ground_state": {"method": "r²SCAN", "program": "dft", "energy_above_hull_meV_per_atom": 16, "magnetic_order": "antiferromagnetic"}, "notes_on_the_results": {"notes": ["The gradients are for atoms at rest. Vzz is the tensor's principal value of largest size. A coupling is the size of eQVzz/h, for the isotope's tabulated quadrupole moment Q (Stone, IAEA, INDC(NDS)-0833, 2021, and for Bi arXiv:2503.19488). A site's number counts its element's sites in the structure's order.", "By Löwdin's projections in the DFT code, Bi1's p orbital along the axis of Vzz holds 0.56 electrons, and the two across it 0.53 each on average; Bi2's p orbital along the axis of Vzz holds 0.51 electrons, and the two across it 0.56 each on average; Bi3's p orbital along the axis of Vzz holds 0.51 electrons, and the two across it 0.54 each on average. These counts move charge from anions to cations, so they compare only between sites with like neighbours, and to about 0.03 electron. In our tests an imbalance of under 0.2 electron followed the gradient poorly.", "Where the asymmetry is near 1, Vzz's sign and axis say little.", "The remaining notes are on the crystal's structure and ground state.", "The crystal's relaxation began in space group C222_1 with 22 atoms in the primitive cell, and didn't keep that symmetry.", "The ground state's band edges weren't searched for again with spin–orbit coupling, so its gap with that may be too wide.", "Without a U, the gap in r²SCAN of a compound with moments on an open d shell can be several times too narrow."]}, "run_times": {"this_property": ["r²SCAN single point with electric field gradients (44 atoms, 75 k-points, spin-polarised): 3.5 min on 16 vCPUs (Intel Xeon).", "r²SCAN single point (44 atoms, 75 k-points, spin-polarised): 4.9 min on 16 vCPUs (Intel Xeon).", "Together these used 2.2 vCPU-hours."]}}